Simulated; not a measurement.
{"formula": "Sr3BiO6", "space_group": "R-3", "property": "orbital make-up of the electronic states", "method": {"name": "r²SCAN, with Löwdin's projections of the states", "program": "our DFT code", "known_error": "In our tests on 61 crystals, our DFT code and VASP agreed within 0.05 eV on a centre and 1 point on a share nine times in ten, but another choice of orbitals often changes a share by 10 to 60% of itself, and typically moves a centre by 0.1 eV, or by 0.3 for an early metal's d and 0.7 for a metal's p."}, "notes": ["Our DFT code projects the states on free atoms' orbitals, made orthogonal by Löwdin's method, and our own script averages over energy, so counts and shares are approximate.", "A shell's centre is the mean energy of the middle 80% of its filled states, over all its element's atoms, and its marks are the means around their 10% and 90% points. Its count includes its share of the bonds, so a formally empty shell has one too.", "What a shell has below the lowest energy that is counted, as in the 2s bands of N, O and F, is left out, so its count can be short.", "Energies are from the Fermi level, and states are counted down to −12 eV, or −17 for Bi 6s. A shell may have gaps between its marks, so its centre is a mean and needn't be a level. Weight in a distant band can pull a mark far out, and the centre too.", "Densities of states are of both spins, and are converged to about 5%, except beside narrow peaks and in dips. Those at the Fermi level are averaged over about 0.1 eV, so beside a steep edge they take in its tail.", "The rest of the states lies in shells that aren't named, such as most elements' outer s, or in no orbital, as between the atoms. Most metals' empty p shells aren't projected on, so their neighbours' counts and shares take in part of that weight.", "The empty d shell of Sr is projected on for the shares, and not for the counts.", "The d shell of Sr is wide enough to take in part of the neighbours' states, so its weight at the Fermi level can be too high.", "These states are calculated without spin–orbit coupling, which would split Bi 6p.", "The remaining notes are on the crystal's structure and ground state.", "Without a U, r²SCAN can turn an insulating oxide or halide with moments into a metal.", "r²SCAN can give a metal moments that are too large, or that the real one lacks, and can choose the wrong order."], "structure": {"cell": {"a": 10.123, "c": 11.816}, "sites": [["Sr", "18f", 0.0376, 0.2681, 0.2083], ["Bi", "3a", 0, 0, 0], ["Bi", "3b", 0, 0, 0.5], ["O", "18f", 0.0258, 0.1767, 0.8915], ["O", "18f", 0.0284, 0.191, 0.4066]], "relaxed_in": "r²SCAN", "starting_structure": "a calculated one from the Alexandria database"}, "values": {"filled_shells": {"Bi 6s": {"electrons_per_atom": 1.0, "centre_eV": -7.86, "lower_mark_eV": -9.1, "upper_mark_eV": -7.8}, "Bi 6p": {"electrons_per_atom": 1.1, "centre_eV": -3.19, "lower_mark_eV": -3.4, "upper_mark_eV": -3.0}, "O 2p": {"electrons_per_atom": 5.1, "centre_eV": -1.2, "lower_mark_eV": -3.2, "upper_mark_eV": -0.4}}, "states_at_the_fermi_level_per_eV_per_atom": 0.7, "mean_states_per_eV_per_atom_in_ranges_from_the_fermi_level": {"−1.5 to 0 eV": 1.52, "−0.3 to 0 eV": 0.62, "0 to 0.3 eV": 0.33, "0 to 1.5 eV": 0.066}, "shares_at_the_fermi_level_percent": {"O 2p": 95, "Sr 4d": 3, "the rest": 2}, "states_at_the_fermi_level_per_eV_per_atom_of_its_element": {"Sr 4d": 0.063, "Bi 6s": 0.001, "Bi 6p": 0.003, "O 2p": 1.11}}, "ground_state": {"method": "r²SCAN", "program": "our DFT code", "energy_above_hull_meV_per_atom": 91, "magnetic_order": "ferromagnetic"}, "notes_on_the_results": {"notes": ["Within 1.5 eV of the Fermi level the density of states, per eV and atom and averaged over about 0.1 eV, is highest (2.49) at −0.70 eV. It stays above half of that from −1.33 to −0.33 eV. Within 1.5 eV of the Fermi level it is lowest (0.000) at +1.40 eV."]}, "run_times": {"this_property": ["Our DFT code, r²SCAN single point with density of states, 2 runs (20 atoms, 5×5×5 k-mesh, 10×10×10 k-mesh for the density of states, spin-polarised): 67 to 82 s each on 16 vCPUs (AMD EPYC).", "Of these, the runs added for the analysis of the shells (methods run: r²SCAN) used 18 vCPU-minutes.", "Of these, the runs added for the analysis of the Fermi level (methods run: r²SCAN) used 22 vCPU-minutes.", "A calculation may also rest on runs that weren't added for it."]}}